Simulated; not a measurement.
{"title": "A matched pair for the selective deposition of Ru: Ru(tmm)(CO)₃, with BuSH as the inhibitor, on Ru(0001) and on hydroxylated SiC", "precursor": "Ru(tmm)(CO)₃ [tricarbonyl(trimethylenemethane)ruthenium]", "inhibitor": "BuSH [butanethiol]", "co-reactant": "H₂ [hydrogen]", "series": ["Selective deposition: Ru(tmm)(CO)₃ [tricarbonyl(trimethylenemethane)ruthenium], after BuSH [butanethiol], on two surfaces. The first is bare Ru(0001), and the second is each member in turn"], "method": "Plane-wave PAW DFT, on periodic slabs. Learned potentials quenched any glass and proposed the poses and paths, and r²SCAN+rVV10 refined the lowest, so it gives the structures, bond lengths and charges. The other functionals' energies are single points on those structures, with hybrids only where the slab has a gap. A lower pose or path may exist, and only a few sorts of first reaction were searched. On a layer those were up to three sorts at what is left of the surface, and one attack on the inhibitor.", "known_errors": "Such calculations failed our test of whether they predict a measured selectivity. A kinetic rule, which we fixed beforehand, turned their energies into a call of growth on one surface, on the other, or with no selectivity. It was right for 22 of 50 published cases (44%), where always saying “no selectivity” is right for 25. Of the 25 selective cases it got 6 and had 3 backwards, and it called 9 of the other 25 selective. Where all the functionals agreed it was right for 19 of 38. On 24 further cases it got 11, as does that same guess. This tests the slabs, the energies and that rule together, and says nothing of any one energy's accuracy. The simpler comparisons of rates that are given here weren't tested themselves, and neither they nor the methods' agreement should be read as a forecast of whether or where a film grows. Each surface is one small, ideal patch, which is taken to stay as it is. A rate is that of the most reactive site that was found, however scarce, so a face with few such sites can seem as reactive as one with many. Steps, grain boundaries, dirt, later reactions, the precursor's decomposition in the gas and the growth of nuclei are left out, so a ratio of first steps' rates isn't a film's selectivity. This method's transition states missed our check against measurements: r²SCAN+rVV10 put 18 of 19, mostly of small molecules on silicon and metals, lower against the gas than experiments do, and was off by 0.38 eV on average (76% of their mean size, or 3.7 decades in a rate at 250 °C), and rev-vdW-DF2 by 0.30 eV (59%). A second check judged r²SCAN+rVV10's mean errors by pass marks that we fixed beforehand. Its measurements are mostly of small molecules, and its desorptions mostly of weakly bound ones, near 200 K. The 55 free-energy barriers to desorption from metals were 22% off, mostly too high, which passes, but is no better than guessing one value for all (rev-vdW-DF2 was 30% off, mostly too low, and misses). Without Au and Ag r²SCAN+rVV10's error is 32%, which would miss. The 31 on bare oxides and graphite were 18% off, which passes (rev-vdW-DF2 was 29% off, and misses). The 20 prefactors of desorption were 1.5 decades off, mostly too high, which only just passes, but is no better than guessing one value for all. The 16 free-energy barriers to a first reaction on metals were 26% off, mostly too low, which misses (rev-vdW-DF2 was 26% off, mostly too low, and misses). The 14 free-energy barriers to a layer's decomposition on metals were 51% off, mostly too high, which misses, and is no better than guessing one value for all (rev-vdW-DF2 was 50% off, and misses). The worst was four times too high, in a perfect layer that left its fragments no free site, and 3 more layers gave no value. The 10 chances that a precursor reacts at a collision were 4.2 decades off, too high in 8, which misses, and is no better than guessing one value for all (rev-vdW-DF2 was 4.0 decades off, too high in 8, and misses). About half of those references are our estimates from the dose that saturates a face, whereas the calculation is for its best site. The 12 chances that H₂ or CH₄ reacts at a collision with a metal were 1.6 decades off, too high in 12, which passes (rev-vdW-DF2 was 1.0 decades off, too high in 10, and passes). The 43 full layers' densities were 27% off, which misses. On metals the outcome was right for 42 of 43 molecules that react on heating, and 18 of 27 that leave whole, which misses. Another 5 of its slowest cases hadn't ended. No rate was checked for a precursor of Mo, Ru or Hf, on a native oxide, or for any precursor on a layer.", "definitions": "Energies are electronic ones, in eV, with no zero-point term. A binding energy, a top and a reaction energy count from the surface and the molecule apart, and are negative where they lie lower. A reaction's top is its highest saddle, or what stands in for one, and its products may lie higher still. Its barrier is that top above the whole molecule's bound state, as it's given. No barrier was searched between that state and the gas or a path's start, so the desorption barrier is taken as the binding's size. A reaction's values are those of the site where its path was followed, and its product may lie lower at another. A table of the fastest reaction's rates takes each method's own fastest at each temperature. But on a layer each reaction's way in from the gas was followed too, and gives the top where it's the harder step. A layer's loss counts from the intact layer, with any co-reactant apart. It's that of one of the better-held molecules, so a weaker one may go sooner, and the last ones later. A method that has no value for it is given r²SCAN+rVV10's in the fates. Those and the uptakes are a freshly dosed layer's, before any co-reactant. A star marks what is bound to the surface, and ·H a molecule or ligand that has taken up a hydrogen.", "rates": {"about": "Rates are by transition-state theory, from each named method's energies on r²SCAN+rVV10's structures, with a value for each temperature. The spread is the range of the methods' logarithms. rev-vdW-DF2 and optB88-vdW are close kin, so their agreement shows little. Gases are ideal, with their translation, rigid rotation, symmetry number and spin. Calculated vibrations are r²SCAN+rVV10's harmonic ones, of the whole molecule and of the surface's light atoms that it engages. A small imaginary one counts as real, and any under 50 cm⁻¹ is raised to that. Estimated vibrations come from a rule of ours, which turns a gas's rigid motions into soft vibrations and is fitted to calculated ones, so their prefactors are only typical ones. On 919 calculated states, most of them outside that fit, it misses the free energy's thermal part by 12% on average (about 13-fold in a rate at 280 °C), and by far more with bulky ligands, so it's shifted to match a like calculated state where there is one. For a bulky precursor that is bonded or reacting on an insulator's layer, that shift instead comes from fits of ours to how tightly its structure is held, made on about 4,000 calculated states. With each face left out in turn, they miss those states' thermal part by 5% on average (about threefold in a rate at 250 °C). They're less sure in the most crowded states, and at a top that is no saddle. On a conductor's layer the same fits are used, and are less sure, since they were made on insulators. They're corrected there by half of their mean miss on the clean face, for that precursor or else for others. Every site is taken to cover 0.2 nm², to match the calculated one, to ignore its neighbours and to trap each molecule that strikes it while it's empty. Desorption follows from that by detailed balance. “At once” marks a constant over kT/h, about 10¹³ s⁻¹, where this theory fails and no spread is given. A reaction's rate is how fast an unreacted site is converted for good, if that were its only reaction. A product can fall back until its by-product leaves, or until a further step uses it up, which is assumed to take a second. Only the time that a site spends unreacted is counted, so a rate can exceed that step's. A layer's group that leaves as a molecule counts as lost only once it's in the gas. An H atom that splits off an arriving molecule on a metal is assumed not to return. The rate includes the wait for a molecule, so it can't exceed the collisions, and methods that all reach that limit may still differ on the barrier. Tunnelling, other conformers and a weakly bound molecule's free gliding are left out, so the spread isn't the whole error. These are single steps on an ideal face, and not rates of growth.", "celsius": [150, 250, 350], "pressures_Pa": {"precursor": 10, "inhibitor": 100, "co-reactant": 100}}, "surfaces": {"Ru(0001)": {"is": "bare Ru(0001)", "work_function_eV": {"r²SCAN+rVV10": 5.15}}, "hydroxylated SiC": {"is": "4H-SiC(0001), with one OH on each top Si atom", "note": "The full, ordered layer is an idealised ending. It ends on a hexagonally stacked bilayer, which is one of this polytype's two sorts of terrace.", "slab's_band_edges_from_the_vacuum_eV": {"r²SCAN+rVV10": {"highest_filled": -5.78, "lowest_empty": -3.0}, "HSE06-D3(BJ)": {"highest_filled": -6.28, "lowest_empty": -2.91}}}}, "precursor_on_the_clean_surfaces": {"Ru(0001)": {"cell": "1.01 nm², 64 atoms before the gas, 3×3 k-points and 540 eV", "doubts": ["Some of these results are doubtful; see the notes after them."], "whole_molecule": {"held_by": "10 bonds between its C and the face's Ru, 3 bonds between its Ru and the face's Ru and 1 bond between its O and the face's Ru", "shortest_distances_Å": {"its C to the face's Ru": 2.0, "its Ru to the face's Ru": 2.66, "its O to the face's Ru": 2.19}, "its_most_stretched_bond": "Ru–C, by 61%", "bader_charge_of_the_bound_molecule_e": -1.39, "binding_energy_eV": {"r²SCAN+rVV10": -4.17, "rev-vdW-DF2": -3.54, "optB88-vdW": -3.2, "spread": "0.97 eV (23%)"}, "vibrations": "calculated", "desorption": {"log10_prefactor_per_second_at_250_C": 18.9, "log10_rate_constant_per_second": {"r²SCAN+rVV10": [-32.3, -22.5, -15.8], "rev-vdW-DF2": [-24.7, -16.3, -10.7], "optB88-vdW": [-20.7, -13.1, -8.0], "spread": [11.6, 9.4, 7.8]}}}, "fastest_reaction_by_r²SCAN+rVV10_at_250_C": {"equation": "Ru(tmm)(CO)₃ → C₇H₅O₃Ru* + H*, by C–H scission", "doubts": ["Its top is the highest structure on the lowest way through all that DFT's search calculated, and may be no true saddle.", "Some of these results are doubtful; see the notes after them."], "sort": "scission of one of its C–H bonds", "lengths_at_its_top_Å": {"C–H, parting": 1.57}, "bader_charge_of_the_gas's_atoms_at_its_end_e": -1.74, "reaction_energy_eV": {"r²SCAN+rVV10": -4.55, "rev-vdW-DF2": -3.88, "optB88-vdW": -3.49, "spread": "1.06 eV (23%)"}, "vibrations": "calculated", "log10_prefactor_per_second_at_250_C": 13.1, "notes_on_the_results": {"doubts": ["An approximate top stands in for its transition state, so its rate is rough."]}}, "other_reactions": [{"equation": "Ru(tmm)(CO)₃ → Ru(tmm)(CO)₂* + CO*", "doubts": ["Some of these results are doubtful; see the notes after them."], "r²SCAN+rVV10": {"reaction_energy_eV": -4.26}, "notes_on_the_results": {"doubts": ["At 250 °C its product mostly falls back.", "Its top has no imaginary vibration among the atoms that were moved, so it's very flat, or needs more of the face to move.", "Its reaction energy is that of a lower form of the product, to which no way was calculated."]}}], "notes_on_the_results": {"doubts": ["The bound molecule has a bond far longer than in the gas (Ru–C, by 61%), so it's only loosely called whole. Its binding, and the barriers that count from it, are those of a molecule that has already opened or partly come apart."]}}, "hydroxylated SiC": {"cell": "0.98 nm², 132 atoms before the gas, 1×1 k-points and 540 eV", "whole_molecule": {"held_by": "no bond or hydrogen bond, going by distances", "shortest_distances_Å": {"its O to the face's H": 2.35}, "bader_charge_of_the_bound_molecule_e": 0.0, "binding_energy_eV": {"r²SCAN+rVV10": -0.5, "rev-vdW-DF2": -0.39, "optB88-vdW": -0.59, "HSE06-D3(BJ)": -0.5, "ωB97M-V": -0.53, "spread": "0.20 eV (40%)"}, "vibrations": "calculated", "desorption": {"log10_rate_constant_per_second": {"r²SCAN+rVV10": [12.3, "at once", "at once"], "rev-vdW-DF2": ["at once", "at once", "at once"], "optB88-vdW": [11.2, 12.3, 13.1], "HSE06-D3(BJ)": [12.3, "at once", "at once"], "ωB97M-V": [12.0, 12.9, "at once"]}}}, "fastest_reaction_by_r²SCAN+rVV10_at_250_C": {"equation": "Ru(tmm)(CO)₃ → Ru(tmm)(CO)₂* + CO", "doubts": ["Some of these results are doubtful; see the notes after them."], "sort": "loss of its CO to the gas", "lengths_at_its_top_Å": {"Ru–C, parting": 3.16, "Ru–O, forming": 3.0}, "reaction_energy_with_the_by_product_in_the_gas_eV": {"r²SCAN+rVV10": 1.14, "rev-vdW-DF2": 1.25, "optB88-vdW": 0.99, "HSE06-D3(BJ)": 1.09, "ωB97M-V": 0.81, "spread": "0.44 eV (39%)"}, "vibrations": "calculated", "log10_prefactor_per_second_at_250_C": 13.2, "notes_on_the_results": {"doubts": ["Its saddle is that of one stage of the reaction, and wasn't joined to the reactants and the product, so a higher one may lie on the way."]}}, "other_reactions": [{"equation": "O–H* + Ru(tmm)(CO)₃ → O–Ru(CO)₃(tmm·H)*", "doubts": ["Some of these results are doubtful; see the notes after them."], "r²SCAN+rVV10": {"reaction_energy_eV": 0.04}, "notes_on_the_results": {"doubts": ["At 250 °C its product mostly falls back.", "Its reaction energy is that of a lower form of the product, to which no way was calculated."]}}]}}, "inhibitor_on_the_clean_surfaces": {"Ru(0001)": {"cell": "1.01 nm², 64 atoms before the gas, 3×3 k-points and 510 eV", "whole_molecule": {"held_by": "2 bonds between its S and the face's Ru", "shortest_distances_Å": {"its S to the face's Ru": 2.3}, "bader_charge_of_the_bound_molecule_e": -0.01, "binding_energy_eV": {"r²SCAN+rVV10": -2.08, "rev-vdW-DF2": -1.77, "optB88-vdW": -1.71, "spread": "0.37 eV (18%)"}, "vibrations": "calculated", "desorption": {"log10_prefactor_per_second_at_250_C": 18.3, "log10_rate_constant_per_second": {"r²SCAN+rVV10": [-5.8, -1.2, 1.9], "rev-vdW-DF2": [-2.1, 1.8, 4.5], "optB88-vdW": [-1.4, 2.4, 4.9], "spread": [4.4, 3.6, 3.0]}}}, "fastest_reaction_by_r²SCAN+rVV10_at_250_C": {"equation": "BuSH → SBu* + H*, by S–H scission", "sort": "scission of its S–H bond", "lengths_at_its_top_Å": {"S–H, parting": 1.4}, "bader_charge_of_the_gas's_atoms_at_its_end_e": -0.54, "reaction_energy_eV": {"r²SCAN+rVV10": -3.55, "rev-vdW-DF2": -3.14, "optB88-vdW": -3.02, "spread": "0.53 eV (15%)"}, "vibrations": "calculated", "log10_prefactor_per_second_at_250_C": 12.3}, "other_reactions": [{"equation": "BuSH → C₄H₉S* + H*, by C–H scission", "doubts": ["Some of these results are doubtful; see the notes after them."], "r²SCAN+rVV10": {"reaction_energy_eV": -2.51}, "notes_on_the_results": {"doubts": ["Its reaction energy is that of a lower form of the product, to which no way was calculated."]}}]}, "hydroxylated SiC": {"cell": "0.98 nm², 132 atoms before the gas, 1×1 k-points and 540 eV", "whole_molecule": {"held_by": "1 hydrogen bond between its H and the face's O and 1 hydrogen bond between its S and the face's H", "shortest_distances_Å": {"its H to the face's O": 2.25, "its S to the face's H": 2.65}, "bader_charge_of_the_bound_molecule_e": 0.02, "binding_energy_eV": {"r²SCAN+rVV10": -0.53, "rev-vdW-DF2": -0.45, "optB88-vdW": -0.64, "HSE06-D3(BJ)": -0.54, "ωB97M-V": -0.57, "spread": "0.19 eV (36%)"}, "vibrations": "calculated", "desorption": {"log10_rate_constant_per_second": {"r²SCAN+rVV10": [12.1, "at once", "at once"], "rev-vdW-DF2": ["at once", "at once", "at once"], "optB88-vdW": [10.8, 12.1, 12.9], "HSE06-D3(BJ)": [12.0, 13.0, "at once"], "ωB97M-V": [11.7, 12.8, "at once"]}}}, "fastest_reaction_by_r²SCAN+rVV10_at_250_C": {"equation": "OH* + BuSH → SBu* + H₂O", "doubts": ["Some of these results are doubtful; see the notes after them."], "sort": "condensation of its S–H with the face's O–H group", "lengths_at_its_top_Å": {"S–H, parting": 3.22, "Si–O, parting": 2.55, "H–O, forming": 0.98, "Si–S, forming": 2.26}, "reaction_energy_with_the_by_product_in_the_gas_eV": {"r²SCAN+rVV10": 0.86, "rev-vdW-DF2": 0.81, "optB88-vdW": 0.78, "HSE06-D3(BJ)": 0.64, "ωB97M-V": 0.84, "spread": "0.22 eV (26%)"}, "desorption_barrier_of_the_by_product_eV": {"r²SCAN+rVV10": 0.35, "rev-vdW-DF2": 0.28, "optB88-vdW": 0.34, "HSE06-D3(BJ)": 0.3, "ωB97M-V": 0.31, "spread": "0.07 eV (20%)"}, "vibrations": "calculated", "log10_prefactor_per_second_at_250_C": 10.5, "notes_on_the_results": {"doubts": ["A stretch of its way has no located saddle, and a higher one may lie there.", "One of its bonds parts where no saddle was located, so its saddle is that of another stage."]}}}}, "inhibitor_layers": {"Ru(0001)": {"form": "a layer of C₄H₉S from BuSH, held by S–Ru bonds (BuSH → C₄H₉S* + ½ H₂)", "molecules_in_the_cell": 9, "molecules_per_nm2": 5.7, "height_Å": 7.7, "bonds_to_the_face": {"S–Ru": {"for_each_molecule": 2.8, "mean_Å": 2.37}}, "share_of_the_face_hidden_from_above": 0.99, "widest_opening_from_above_Å": 0.2, "widest_opening_with_one_missing_Å": 2.3, "energy_of_adding_the_first_eV": {"r²SCAN+rVV10": -2.93, "rev-vdW-DF2": -2.64, "optB88-vdW": -2.6, "spread": "0.33 eV (11%)"}, "loss_by_heat": {"equation": "C₄H₉S* → C₄H₉* + S*", "doubts": ["Some of these results are doubtful; see the notes after them."], "reaction_energy_eV": {"r²SCAN+rVV10": 0.16, "rev-vdW-DF2": 0.11, "optB88-vdW": 0.09, "spread": "0.07 eV (44%)"}, "vibrations": "calculated and estimated", "log10_rate_of_crossing_its_top_per_molecule_per_second": {"r²SCAN+rVV10": [4.7, 6.3, 7.4], "rev-vdW-DF2": [5.4, 6.8, 7.8], "optB88-vdW": [5.0, 6.5, 7.6], "spread": [0.7, 0.5, 0.4]}, "notes_on_the_results": {"doubts": ["By r²SCAN+rVV10 at 250 °C its product mostly falls back, so its rate of crossing is an upper limit on its decomposing by this path.", "In C₄H₉S* → C₄H₉* + S* nothing was followed to the gas. Its products were reached by no joined path, and may still lie far above their lowest places. So the molecule may decompose nearly as fast as it crosses that top.", "Its reaction energy is that of a lower form of the product, to which no way was calculated.", "The layer is crowded, in that its weakest molecule gains 1.0 eV less than a lone one in r²SCAN+rVV10. Any one molecule's loss can relieve that, so a fast loss may only thin the layer.", "Some states of C₄H₉S* → C₄H₈ + SH* were found at another of the layer's molecules than its first path, so the atoms that are listed for those may be a bystander's."]}}, "loss_by_H₂": {"equation": "C₄H₉S* + H₂ → BuSH + H*", "doubts": ["Some of these results are doubtful; see the notes after them."], "note": "In r²SCAN+rVV10 its top is crossed far faster than this, and the rate is set by the escape of what leaves.", "reaction_energy_with_the_by_product_adsorbed_eV": {"r²SCAN+rVV10": 0.46, "rev-vdW-DF2": 0.58, "optB88-vdW": 0.65, "spread": "0.19 eV (41%)"}, "reaction_energy_with_the_by_product_in_the_gas_eV": {"r²SCAN+rVV10": 1.57, "rev-vdW-DF2": 1.49, "optB88-vdW": 1.74, "spread": "0.25 eV (16%)"}, "vibrations": "calculated", "log10_rate_per_molecule_per_second": {"r²SCAN+rVV10": [-9.5, -5.2, -2.9], "rev-vdW-DF2": [-7.8, -4.5, -2.4], "optB88-vdW": [-10.8, -6.9, -4.3], "spread": [3.0, 2.4, 1.9]}, "notes_on_the_results": {"doubts": ["Another proposed path, which might be lower, came to nothing in DFT.", "A stretch of its way has no located saddle, and a higher one may lie there.", "Its saddle is very loose, or another motion's.", "This is of H₂'s binding. No bound state of the whole molecule was found.", "The layer is crowded, in that its weakest molecule gains 1.0 eV less than a lone one in r²SCAN+rVV10. Any one molecule's loss can relieve that, so a fast loss may only thin the layer."]}}}, "hydroxylated SiC": {"no_layer": "No layer was built, since by r²SCAN+rVV10 the whole molecule leaves within a second even at 100 °C, and no reaction that was found would leave a lasting product within an hour at 1 kPa and up to 400 °C."}}, "precursor_on_a_full_layer": {"Ru(0001)": {"note": "These take the layer as given, though r²SCAN+rVV10 doesn't show it to stay at 150 or 250 or 350 °C.", "whole_molecule": {"held_by": "no bond or hydrogen bond, going by distances", "shortest_distances_Å": {"its C to an inhibitor's H": 2.79}, "height_of_its_Ru_above_the_undisturbed_layer's_highest_heavy_atom_Å": 3.1, "bader_charge_of_the_bound_molecule_e": -0.01, "binding_energy_eV": {"r²SCAN+rVV10": -0.4, "rev-vdW-DF2": -0.31, "optB88-vdW": -0.5, "spread": "0.19 eV (48%)"}, "vibrations": "estimated", "desorption": {"log10_rate_constant_per_second": {"r²SCAN+rVV10": ["at once", "at once", "at once"], "rev-vdW-DF2": ["at once", "at once", "at once"], "optB88-vdW": [12.9, "at once", "at once"]}}}}}, "precursor_on_a_layer_with_one_molecule_missing": {"Ru(0001)": {"note": "These take the layer as given, though r²SCAN+rVV10 doesn't show it to stay at 150 or 250 or 350 °C.", "not_searched": ["The products of scission of its Ru–CO bond didn't keep their bonds as DFT relaxed them."], "whole_molecule": {"held_by": "no bond or hydrogen bond, going by distances", "shortest_distances_Å": {"its H to an inhibitor's H": 2.17}, "height_of_its_Ru_above_the_undisturbed_layer's_highest_heavy_atom_Å": 2.1, "bader_charge_of_the_bound_molecule_e": -0.01, "binding_energy_eV": {"r²SCAN+rVV10": -0.52, "rev-vdW-DF2": -0.46, "optB88-vdW": -0.69, "spread": "0.23 eV (44%)"}, "vibrations": "estimated", "desorption": {"log10_rate_constant_per_second": {"r²SCAN+rVV10": [12.7, "at once", "at once"], "rev-vdW-DF2": ["at once", "at once", "at once"], "optB88-vdW": [10.6, 12.0, 12.8]}}}, "fastest_reaction_by_r²SCAN+rVV10_at_250_C": {"equation": "Ru(tmm)(CO)₃ → C₇H₅O₃Ru* + H*, by C–H scission", "doubts": ["Some of these results are doubtful; see the notes after them."], "sort": "scission of one of its C–H bonds", "lengths_at_its_top_Å": {"C–H, parting": 1.51}, "reaction_energy_eV": {"r²SCAN+rVV10": -0.26, "rev-vdW-DF2": 0.15, "optB88-vdW": -0.02, "spread": "0.41 eV (158%)"}, "vibrations": "estimated", "log10_prefactor_per_second_at_250_C": 11.2, "notes_on_the_results": {"doubts": ["By r²SCAN+rVV10 at 250 °C its H could return within a second, so its rate holds only if that H is carried off.", "Its saddle wasn't followed down to the reactants and the products."]}}, "other_reactions": [{"doubts": ["Some of these results are doubtful; see the notes after them."], "r²SCAN+rVV10": {"reaction_energy_with_the_by_product_in_the_gas_eV": 0.19}, "notes_on_the_results": {"doubts": ["Its top is a constrained structure, and no saddle.", "Its top is a structure with its bonds held at the far end of the learned potential's path, which was still rising there.", "The path was still rising at its top, so the true one may be higher, unless that rise was only the springs' strain.", "In the learned potential its products didn't keep the equation's bonds while they lay together on the surface, so only their energy apart is given.", "Other bonds changed too, or an inhibitor was pushed up, and the energies include that."]}}]}}, "comparison": {"about": "These are calculated steps on ideal slabs, and no forecast of whether or where a film grows, even where the methods agree. A rule that we built on such steps called 22 of 50 published cases of selective deposition rightly (44%), where always saying “no selectivity” gets 25. What follows comes from the same states as the rates above. The precursor's uptake is how often an empty site gains it for at least a second. Where the bound molecule stays that long, every collision is assumed to count, less any that a calculated saddle before that state turns back. Otherwise it's the collisions times the chance of its likeliest reaction that leaves its central atom there. It has a range where a product can fall back or carry that atom off, or where the whole molecule, if it ignored its neighbours, would fill most sites but leaves within a second, as the further step that uses that state up takes a second or no time. Where r²SCAN+rVV10 has a by-product leave within that second, its calculated exit is the further step, and gives no range. By our own criterion the inhibitor stays where a lone molecule takes the layer's form within 100 s at 100 Pa, and then can't return to the gas within a second. A form that loses an H to a metal, or an acidic one to a bare metallic nitride's N or a metal's adsorbed O (whose hop to the metal is assumed), stays instead unless it's over 0.2 eV uphill in free energy, with that H adsorbed or gone as H₂ at 0.1 Pa, and always where we lack the H's energy. The layer is then taken to be complete, unless heat removes one of its molecules, or takes one over the top of a scission on a metal (other than a β hydrogen's), within a second, which may only thin it, and the precursor then has no rate. Nor has it where a form that wouldn't last crosses such a top, or loses one of two fragments other than H, sooner than it returns to the gas. Otherwise, where no form stays the surface is taken to be clean, though a few molecules may still break there, and where only another form does, whose layer wasn't calculated, the precursor has no rate. A layer is full by our own cut-off on what a further molecule gains, and a missing molecule's site is as it was before the inhibitor came. Further bonds, cross-links and reactions of a molecule's leftover ligands are left out, and only a few sorts of loss were searched. A form that has given off a by-product is assumed not to return, though on a hydroxylated oxide it might, by taking a neighbouring OH's proton.", "the_inhibitor's_fate": {"Ru(0001)": {"r²SCAN+rVV10": ["thins or decomposes", "thins or decomposes", "thins or decomposes"], "rev-vdW-DF2": ["thins or decomposes", "thins or decomposes", "thins or decomposes"], "optB88-vdW": ["thins or decomposes", "thins or decomposes", "thins or decomposes"]}, "hydroxylated SiC": {"r²SCAN+rVV10": ["reacts too slowly to stay", "reacts too slowly to stay", "reacts too slowly to stay"], "rev-vdW-DF2": ["reacts too slowly to stay", "reacts too slowly to stay", "reacts too slowly to stay"], "optB88-vdW": ["reacts too slowly to stay", "reacts too slowly to stay", "reacts too slowly to stay"], "HSE06-D3(BJ)": ["reacts too slowly to stay", "reacts too slowly to stay", "reacts too slowly to stay"], "ωB97M-V": ["reacts too slowly to stay", "reacts too slowly to stay", "reacts too slowly to stay"]}}, "log10_of_the_precursor's_uptake_on_Ru(0001)_over_that_on_hydroxylated SiC": {"without the inhibitor": {"r²SCAN+rVV10": [21.2, 17.8, 15.6], "rev-vdW-DF2": [22.6, 19.0, 16.5], "optB88-vdW": [18.7, 15.8, 13.9], "spread": [3.9, 3.2, 2.6]}}, "at_250_C": {"the inhibitor": "By r²SCAN+rVV10, on Ru(0001) the inhibitor thins or decomposes, and on hydroxylated SiC it reacts too slowly to stay. On Ru(0001) heat breaks up a better-held molecule of the layer in very roughly 10^-6 s (C₄H₉S* → C₄H₉* + S*, +0.2 eV), though its fragments may rejoin. What that leaves can differ from the calculated gap.", "without the inhibitor": "By r²SCAN+rVV10, on Ru(0001) the precursor binds by 4.2 eV and stays, and is assumed to be taken up at every collision, which is an upper limit, as any barrier on its way in is left out. On Ru(0001) its bound state already has a bond far longer than in the gas, and so is partly reacted. On hydroxylated SiC the precursor is taken up by reacting (Ru(tmm)(CO)₃ → Ru(tmm)(CO)₂* + CO), at under 10^-10 s⁻¹. On hydroxylated SiC part of that reaction's way has no calculated top, so the rate may be too high. Its calculated uptake is at least tenfold faster on Ru(0001) by all 3 methods."}}, "run_times": {"about": "Measured hours of all the calculations that this pair draws on, most of which other records share. A card is a GPU.", "programs": ["dft", "dft", "PET-MAD-S 1.6.0", "dft-python", "simple-dftd3 1.7"], "r²SCAN+rVV10": {"core_hours": 2209.43}, "rev-vdW-DF2": {"core_hours": 305.4}, "optB88-vdW": {"core_hours": 306.24}, "HSE06-D3(BJ)": {"core_hours": 26.36}, "ωB97M-V": {"core_hours": 38.21, "card_hours": 0.01}, "searches, and other runs": {"core_hours": 968.46, "card_hours": 0.32}}}